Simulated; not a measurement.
{"formula": "Sc3Cu2Zn3", "space_group": "P-62m", "property": "Bader charges", "method": {"name": "r²SCAN, with Bader's analysis of the density", "program": "our DFT code", "known_error": "In our tests on over 100 crystals, our DFT code's and VASP's mean charges of an element differed by 0.01 e in the median, and by about 0.3 e at most, in perchlorates, where our DFT code's match a calculation with all the electrons."}, "notes": ["A Bader charge is not an oxidation state: in a salt it's usually smaller, and in an alloy it also counts how the atoms share the space.", "Our own script averages the atoms' charges, and gives any maximum of the density on a bond between two like atoms of a non-metal or metalloid to those atoms.", "Electrons between the atoms, as in an electride, count as an atom's unless the density has a maximum there."], "values": {"mean_charges_e": {"Sc": 1.53, "Cu": -1.26, "Zn": -0.69}, "mean_basin_volumes_Å3": {"Sc": 11.6, "Cu": 19.8, "Zn": 20.9}}, "structure": {"cell": {"a": 6.692, "c": 3.537}, "sites": [["Sc", "3f", 0.4028, 0, 0], ["Cu", "2d", "1/3", "2/3", 0.5], ["Zn", "3g", 0.767, 0, 0.5]], "relaxed_in": "r²SCAN", "starting_structure": "a calculated one from the Alexandria database"}, "ground_state": {"method": "r²SCAN", "program": "our DFT code", "energy_above_hull_meV_per_atom": 67, "magnetic_order": "none"}, "run_times": {"this_property": ["Our DFT code, r²SCAN single point with Bader charges (8 atoms, 896 k-points): 44 s on 4 vCPUs (AMD EPYC)."]}}